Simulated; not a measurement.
{"formula": "RbH2PO3", "space_group": "P2_1/c", "property": "surface energy and band edges", "of": {"face": "(0 1 0)", "termination": "H (out of H2O), with Rb (out of RbO) at 1.04 Å, half a plane of P2O2 at 1.17 Å, O (out of RbO) at 1.33 Å, 2 H at 2.00 Å, O at 2.33 Å, HO (out of H2O) at 2.48 Å and O at 2.85 Å beneath it as cut"}, "method": {"name": "r²SCAN on a slab, with HSE06 for the band edges that are marked so", "program": "dft", "known_error": "In our tests on ten faces, ionisation energies were on average 0.4 eV off in HSE06 and 0.8 in r²SCAN, and up to 1.1 and 1.7 too low (MgO), and seven faces' affinities 0.3 and 0.4 eV off on average, and up to 0.9 and 1.2; the surface energy is untested."}, "notes": ["The cut isn't flat, but goes round some atoms.", "The cut breaks 10.8 Rb–O (2.90 to 3.09 Å) and 4.3 Rb–H (3.33 to 3.35 Å) bonds per nm², for the two new faces together.", "The slab is bare and stoichiometric. A learned potential (PET-OMat) chose its cut and starting positions, from which r²SCAN relaxed it, with its middle held. A reconstruction may have been missed.", "The remaining notes are on the crystal's structure and ground state.", "The gap in r²SCAN is typically 20 to 30% too narrow, by our tests."], "caution": "Some of these results are doubtful; see the notes after them.", "values": {"surface_energy_J_per_m2": 0.19, "ionisation_energy_eV": 6.44, "electron_affinity_eV": -0.64, "ionisation_energy_hse06_eV": 7.21, "electron_affinity_hse06_eV": -0.89, "tensile_surface_stress_averaged_over_directions_N_per_m": 0.0, "outer_atoms_move_out_from_slab_middle_A": {"H": 0.0}}, "structure": {"cell": {"a": 7.547, "b": 8.695, "c": 12.535, "beta": 102.59}, "sites": [["Rb", "4e", 0.0531, 0.0192, 0.2305], ["Rb", "4e", 0.3992, 0.2408, 0.4875], ["H", "4e", 0.1945, 0.5906, 0.0187], ["H", "4e", 0.2676, 0.5916, 0.5487], ["H", "4e", 0.2357, 0.1505, 0.6931], ["H", "4e", 0.3704, 0.6384, 0.2444], ["P", "4e", 0.0719, 0.715, 0.0027], ["P", "4e", 0.4738, 0.5022, 0.2529], ["O", "4e", -0.0008, 0.7368, 0.1036], ["O", "4e", 0.062, 0.1891, 0.604], ["O", "4e", 0.1943, 0.6436, 0.4815], ["O", "4e", 0.3297, 0.1291, 0.7612], ["O", "4e", 0.395, 0.0052, 0.1374], ["O", "4e", 0.4497, 0.5149, 0.847]], "relaxed_in": "r²SCAN", "starting_structure": "a measured one from the Crystallography Open Database", "slab": {"atoms": 168, "thickness_A": 26.1, "surface_cell": {"a": 7.55, "b": 12.53, "gamma": 77.4}}}, "ground_state": {"method": "r²SCAN", "program": "dft", "energy_above_hull_meV_per_atom": 4, "magnetic_order": "none"}, "notes_on_the_results": {"notes": ["The slab's lowest empty level lies 0.9 eV below the crystal's conduction band. It isn't counted as a state of the face, since it is bound by under 0.7 eV, if at all, and so probably spreads into the vacuum.", "The gap is wider than any in our tests, so the band edges may be off by more than in those.", "Another cut of this face gives 0.26 J/m²."]}, "run_times": {"this_property": ["The learned potential PET-OMat, first guess at the structure, which DFT may not use (56 atoms): 30 s on 4 vCPUs (AMD EPYC).", "The learned potential PET-OMat, screening and relaxations of candidate slabs, 4 runs: from 8.2 min (at most 128 atoms, 1 face) to 29 min (at most 128 atoms, 9 faces) on 16 vCPUs (AMD EPYC), summing to 70 min.", "r²SCAN relaxation in a fixed cell, 12 runs (cell with vacuum): from 57 s (112 atoms, 4 k-points, 11 steps) to 3.5 min (168 atoms, 6 k-points, 6 steps) on 16 vCPUs, summing to 23 min.", "r²SCAN single point, 21 runs: from 5 s (56 atoms, 18 k-points) to 99 s (168 atoms, 6 k-points, cell with vacuum) on 16 vCPUs, summing to 15 min.", "r²SCAN single point with band energies, 7 runs: from 6 s (56 atoms, 12 k-points, bands at 1 k-point) to 4.1 min (168 atoms, 6 k-points, bands at 14 k-points, cell with vacuum) on 16 vCPUs, summing to 15 min.", "HSE06 single point with band energies (56 atoms, 12 k-points, bands at 2 k-points): 60 s on 32 vCPUs (Intel Xeon).", "HSE06 single point, 6 runs (112 atoms, 2 k-points, cell with vacuum): 60 s to 2.5 min each on 16 vCPUs, summing to 9.7 min.", "Together these used 36 vCPU-hours.", "These runs were for 6 cuts of its faces together."]}}